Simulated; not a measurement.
{"formula": "SrTe", "space_group": "Fm-3m", "property": "the volume at which its energy is least, and the bulk modulus", "method": {"name": "AFQMC on the volume, starting from the crystal as relaxed in r²SCAN+rVV10", "program": "Our DFT code; VASP 6.6.1", "by_quantity": ["bulk modulus: AFQMC, under hydrostatic pressure; in a supercell of 8 atoms, carried to the infinite crystal by the RPA", "volume: AFQMC; in a supercell of 8 atoms, carried to the infinite crystal by the RPA"], "in_general": "Auxiliary-field quantum Monte Carlo (AFQMC), without a constraint, in a supercell of up to 168 electrons, carried to the infinite crystal by Hartree–Fock and the random-phase approximation (RPA). It takes three volumes, without vibrations. For twelve simple crystals its volumes lay 0.9% above the measurements in Goldzak et al. (2022) on average, and r²SCAN's 1.2%. Its bulk moduli missed by 2% (at most 8%), and r²SCAN's by 3%. Our DFT code does the random walk, with harder atomic datasets than a ground state's, at their own cutoff. VASP gives Hartree–Fock and the RPA. Our own scripts choose the supercells, extrapolate in the basis and the k-mesh, and add the parts.", "caveats": ["Our DFT code calculated the energy by auxiliary-field quantum Monte Carlo (AFQMC) at 33.50, 37.03 and 40.92 Å³ per atom, in a supercell of 8 atoms at one k-point, with a basis made from PBEsol's orbitals. VASP carried it to the infinite crystal by the random-phase approximation (RPA) on Hartree–Fock orbitals.", "The errors are judged from the walk's noise, and from our tests on other crystals against measurements and in larger supercells."]}, "notes": ["Our DFT code calculated the energy by auxiliary-field quantum Monte Carlo (AFQMC) at 33.50, 37.03 and 40.92 Å³ per atom, in a supercell of 8 atoms at one k-point, with a basis made from PBEsol's orbitals. VASP carried it to the infinite crystal by the random-phase approximation (RPA) on Hartree–Fock orbitals.", "The errors are judged from the walk's noise, and from our tests on other crystals against measurements and in larger supercells. The curve's shape is r²SCAN+rVV10's: the volume takes only its slope from AFQMC, and the bulk modulus its curvature too."], "structure": {"cell": {"a": 6.666}, "sites": [["Sr", "4a", 0, 0, 0], ["Te", "4b", 0.5, 0.5, 0.5]], "relaxed_in": "r²SCAN+rVV10", "starting_structure": "a calculated one from the Materials Project"}, "values": {"volume_by_AFQMC_in_Å³_per_atom": 36.98, "correction_by_AFQMC_to_the_volume_in_%": -0.1, "bulk_modulus_by_AFQMC_in_GPa": 38}, "notes_on_the_results": {"notes": ["Volume by AFQMC: 36.98 ± 0.40 Å³ per atom, with the atoms at rest, which is 0.1% smaller than r²SCAN+rVV10's 37.03. That makes a = 6.663 ± 0.024 Å. The difference is no more than the error, so it doesn't settle which volume is the larger.", "Bulk modulus by AFQMC: 38 ± 3 GPa, at that volume. On the same path r²SCAN+rVV10 gives 37 GPa, at its own volume.", "From the smallest volume to the largest, AFQMC's energy changes by −4 meV per atom, and r²SCAN+rVV10's by −6. Of AFQMC's, Hartree–Fock gives −222, the RPA's correlation 204 and the walk 15.", "Found in the same way, and set against r²SCAN+rVV10's, the volume with Hartree–Fock alone is far over 5% larger, and with the RPA on Hartree–Fock orbitals it is about 1% larger."], "on_the_method": {"uncertainty_of_the_calculation": {"bulk modulus": "3.0 GPa", "volume": "0.4 Å³ per atom"}}}, "run_times": {"this_calculation": ["Our DFT code, PBEsol ground state (2 atoms, 4×4×4 k-mesh): 1 s on 4 vCPUs (AMD EPYC).", "Our DFT code, r²SCAN+rVV10 relaxation in a fixed cell, 3 runs (2 atoms, 8×8×8 k-mesh, 1 step): 5 to 6 s each on 4 vCPUs (AMD EPYC), summing to 16 s.", "Our DFT code, free-projection AFQMC energy with its PBEsol orbitals, 3 runs (8 atoms, 1 k-point, 56 correlated electrons, 182 orbitals): from 4.2 min (statistical error of 0.6 meV per atom) to 9.8 min (statistical error of 0.7 meV per atom) on 32 vCPUs, summing to 23 min."]}}